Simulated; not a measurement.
{"formula": "Cs3EuSb2O6", "space_group": "P-3m1", "property": "relaxed structure and formation energy", "method": {"name": "r²SCAN", "program": "dft", "known_error": "On oxides and halides in our tests, it missed measured formation enthalpies by 0.07 eV per atom and volumes by 1% on average. Its competing phases and elements may have used any of our builds. Put on one zero, their energies agreed within 0.13 meV per atom in nine of ten, but about one magnetic run in fifty ended in another state."}, "notes": ["A learned potential took the relaxation's first steps, and DFT finished it. No distortion of lower symmetry was looked for, except any that an order of spins or orbitals brings, so the crystal may be unstable against one.", "The values with spin–orbit coupling rest on a further run, with no atom moved and the spins started along c. All the others leave it out.", "The hull is built from a list of measured and predicted phases of these elements, in the same method. Most of those were relaxed by a learned potential and then loosely by DFT, which in a few left the potential's cell as it was.", "A label such as Cs1 counts that element's sites, in the structure's order.", "Our list of phases has no other structure of this formula, so none was compared.", "r²SCAN puts Eu's filled 4f levels too high, which narrows the gap of a compound of divalent Eu or closes it, and its volume can be 5% too small. It also binds trivalent Eu too weakly, by about 0.6 eV for each Eu atom beyond its usual error, in our test against measurement.", "Beside the open 4f shell of trivalent Ce, Eu or Yb, the gap in r²SCAN usually opens at the 4f levels, and was 4 to 8 times too narrow in our tests on five oxides.", "r²SCAN can choose the wrong magnetic order, or give one to a crystal that really has none."], "caution": "Some of these results are doubtful; see the notes after them.", "structure": {"cell": {"a": 6.334, "c": 7.884}, "sites": [["Cs", "1a", 0, 0, 0], ["Cs", "2d", "1/3", "2/3", 0.3277], ["Eu", "1b", 0, 0, 0.5], ["Sb", "2d", "1/3", "2/3", 0.783], ["O", "6i", 0.1758, 0.8242, 0.671]], "relaxed_in": "r²SCAN", "before_relaxation": {"source": "a guess, made by putting other elements into another crystal's structure, and relaxing or resizing it with learned potentials", "space_group": "P-3m1", "cell": {"a": 6.313, "c": 7.942}, "sites": [["Cs", "1a", 0, 0, 0], ["Cs", "2d", "1/3", "2/3", 0.3283], ["Eu", "1b", 0, 0, 0.5], ["Sb", "2d", "1/3", "2/3", 0.7839], ["O", "6i", 0.1755, 0.8245, 0.6713]]}}, "values": {"formation_energy_eV_per_atom": -1.988, "energy_above_hull_meV_per_atom": 0, "cohesive_energy_eV_per_atom": 4.18, "band_gap_eV": 0.46, "gap_is_direct": false, "least_direct_gap_eV": 0.54, "density_g_per_cm3": 5.4, "volume_Å3_per_atom": 22.83, "magnetic_order": "ferromagnetic", "kind_of_order_is_decided_in_this_method": false, "net_moment_μB_per_formula_unit": 6.0, "formation_energy_with_spin_orbit_eV_per_atom": -1.989, "band_gap_with_spin_orbit_eV": 0.46, "dimensions_of_bonding": 3, "is_polar": false, "nearest_neighbours_Å": {"Sb–O": 1.94, "Eu–O": 2.35, "Cs–O": 3.17}, "neighbours": {"Cs1": "6 O at 3.23 Å", "Cs2": "9 O (6 at 3.17 and 3 at 3.21 Å)", "Eu": "6 O at 2.35 Å [EuO₆ octahedron]", "Sb": "3 O at 1.94 Å [SbO₃ trigonal pyramid]", "O": "1 Sb at 1.94 Å, 1 Eu at 2.35 Å and 4 Cs (2 at 3.17, 1 at 3.21 and 1 at 3.23 Å)"}, "shortest_distances_of_other_pairs_Å": {"Cs–Sb": 3.59, "Cs–Eu": 3.9}, "lowest_mixture_of_other_formulas": [{"formula": "Eu5Sb3O14", "space_group": "R-3m", "share_of_atoms": 0.367, "formation_energy_eV_per_atom": -2.626, "structure_is_by_analogy": true}, {"formula": "Cs4Sb2O5", "space_group": "Pnma", "share_of_atoms": 0.367, "formation_energy_eV_per_atom": -1.652, "structure_is_by_analogy": true}, {"formula": "Cs3SbO3", "space_group": "P2_13", "share_of_atoms": 0.233, "formation_energy_eV_per_atom": -1.645, "structure_is_from": "the Materials Project"}, {"formula": "CsSb", "space_group": "P2_12_12_1", "share_of_atoms": 0.033, "formation_energy_eV_per_atom": -0.617, "structure_is_from": "the Materials Project"}], "energy_above_that_mixture_meV_per_atom": -15}, "notes_on_the_results": {"notes": ["Another state ties with parallel spins, which are shown by convention.", "The lowest orders that were compared lie within 1 meV per magnetic atom of each other, so in this method the crystal would order only below about 10 K, if at all, unless other pairs of spins couple more strongly.", "Through its 6 O, Eu shares corners with 6 Sb. Through its 3 O, Sb shares corners with 3 Eu. That count leaves out Cs.", "The formation energy is relative to bcc Cs, distorted bcc Eu (antiferromagnetic in r²SCAN), rhombohedral Sb and O₂ molecules.", "The relaxed crystal is itself among the listed phases, one built by analogy with a form of Cs₃YSb₂O₆.", "Its Eu has a moment of about 6 μB, which marks it as trivalent, or nearly so. The real trivalent ion has no moment in its ground state, since its orbital moment, which is left out here, cancels its spin. r²SCAN also puts its one empty majority-spin 4f level at or just above the Fermi level, which closes any real gap or makes it far too narrow.", "The magnetic order is undecided, since the lowest states are too close to rank with confidence.", "The band gap is indirect, from a point near k = (0, 0.4, 0.38) to H. Both edges of the gap belong to the majority spin. The least direct gap within one spin lies at a point near k = (0.18, 0.36, 0.44). Here k is in the reciprocal axes of the conventional cell."]}, "run_times": {"relaxation_and_ground_state": ["The learned potential PET-OMat, first guess at the structure, which DFT may not use (12 atoms): 7 s on 4 vCPUs (AMD EPYC).", "r²SCAN single point, 4 runs (spin-polarised): from 12 s (12 atoms, 36 k-points) to 39 s (12 atoms, 144 k-points) on 4 vCPUs (Intel Xeon), summing to 89 s.", "r²SCAN single point, 3 runs (24 atoms, spin-polarised): from 9 s (32 k-points, light settings) to 17 s (72 k-points) on 16 vCPUs (AMD EPYC), summing to 37 s.", "r²SCAN relaxation (12 atoms, 100 k-points, spin-polarised, 6 steps): 22 s on 16 vCPUs (Intel Xeon).", "r²SCAN single point with band energies, 3 runs (12 atoms, 144 k-points, spin-polarised): from 7 s (bands at 21 k-points) to 19 s (bands at 85 k-points) on 16 vCPUs (AMD EPYC), summing to 40 s.", "r²SCAN single point with band energies (12 atoms, 4×4×4 k-mesh, bands at 18 k-points, spin-polarised): 30 s on 4 vCPUs (Intel Xeon).", "r²SCAN+SOC single point with band energies (12 atoms, 4×4×4 k-mesh, bands at 18 k-points): 13 s on 16 vCPUs (AMD EPYC).", "Together these used 38 vCPU-minutes."]}}